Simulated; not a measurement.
{"formula": "BaAl2P2", "space_group": "P2_1/c", "property": "Seebeck coefficient against doping and temperature", "of": {"carriers": "holes"}, "method": {"name": "Boltzmann equation at a constant relaxation time, on r²SCAN's bands with spin–orbit coupling", "program": "The DFT code and BoltzTraP2 26.3.1", "known_error": "In our only tests with gaps over 1 eV in r²SCAN, on three oxides and TiCoSb, whose gaps reach 2.2 eV, it fell short of all 14 measured coefficients, typically by a third. Our checks add no k-points between the lines that a note describes, so a value can occasionally be off by several times what they show, above all where many bands cross near an edge, as in a supercell."}, "notes": ["Each mass is that of one parabolic band with as many holes and the same conductivity or Seebeck coefficient. Those are of the holes alone, and count the undoped crystal's own among them.", "The values without an axis are for grains of all orientations side by side. In so low a symmetry the axes are the conductivity's principal ones, which are found anew at each doping and temperature.", "While one sign of carrier conducts, the coefficient depends on how the relaxation time changes with energy, and not on its length. The second set of values has scattering in proportion to the density of states, which in doped crystals missed measurements by more, nearly always falling short, and sometimes had the wrong sign.", "The highest power factor is sought among the dopings of 10¹⁷ to 10²¹ per cm³ that give the coefficient the carriers' own sign, and leave the Fermi level within 0.5 eV of the gap.", "Doping only moves the Fermi level in the static crystal's bands, which is crude at 10²¹ per cm³. Phonon drag and polarons are left out, and whether the crystal can be so doped or so heated isn't calculated.", "The remaining notes are on the crystal's structure and ground state.", "The gap in r²SCAN is typically 20 to 30% too narrow, by our tests."], "caution": "Some of these results are doubtful; see the notes after them.", "values": {"net_doping_per_cm3": [1e+18, 1e+19, 1e+20, 1e+21], "seebeck_coefficient_microvolt_per_K": {"300 K": [588, 390, 194, 42], "600 K": [656, 457, 260, 81], "900 K": [673, 498, 300, 114]}, "seebeck_coefficient_with_scattering_by_density_of_states_microvolt_per_K": {"300 K": [571, 373, 176, 21], "600 K": [628, 429, 231, 44], "900 K": [643, 463, 265, 73]}, "seebeck_coefficient_by_axis_microvolt_per_K": {"best conducting": {"300 K": [579, 380, 183, 32], "600 K": [639, 441, 243, 64], "900 K": [657, 478, 280, 93]}, "second": {"300 K": [null, null, null, null], "600 K": [null, null, null, 104], "900 K": [700, 523, 326, 138]}, "third": {"300 K": [null, null, null, null], "600 K": [null, null, null, null], "900 K": [null, null, null, null]}}, "conductivity_over_relaxation_time_1e18_per_ohm_m_s": {"300 K": [null, null, 2.6, 21], "600 K": [0.024, 0.24, 2.3, 19], "900 K": [0.021, 0.2, 2.0, 16]}, "conductivity_over_relaxation_time_by_axis_1e18_per_ohm_m_s": {"best conducting": {"300 K": [0.046, 0.46, 4.4, 28], "600 K": [0.037, 0.37, 3.6, 24], "900 K": [0.03, 0.29, 2.8, 20]}, "second": {"300 K": [null, null, null, 23], "600 K": [null, null, null, 22], "900 K": [0.022, 0.21, 2.1, 20]}, "third": {"300 K": [null, null, null, null], "600 K": [null, null, null, null], "900 K": [null, null, null, null]}}, "undoped_seebeck_coefficient_microvolt_per_K": {"600 K": null, "900 K": null}, "undoped_seebeck_coefficient_with_scattering_by_density_of_states_microvolt_per_K": {"600 K": null, "900 K": null}, "undoped_seebeck_coefficient_by_axis_microvolt_per_K": {"best conducting": {"600 K": 10, "900 K": 12}, "second": {"600 K": null, "900 K": null}, "third": {"600 K": null, "900 K": null}}, "undoped_conductivity_over_relaxation_time_1e18_per_ohm_m_s": {"600 K": 4.5e-05, "900 K": 0.0047}, "undoped_conductivity_over_relaxation_time_by_axis_1e18_per_ohm_m_s": {"best conducting": {"600 K": 6.2e-05, "900 K": 0.0061}, "second": {"600 K": 4.1e-05, "900 K": 0.0047}, "third": {"600 K": 3e-05, "900 K": 0.0032}}, "undoped_carriers_of_each_sign_per_cm3": {"600 K": 850000000000000.0, "900 K": 1.1e+17}, "fermi_level_below_the_valence_band_top_eV": {"300 K": [-0.12, -0.06, 0.01, 0.16], "600 K": [-0.29, -0.17, -0.04, 0.15], "900 K": [-0.47, -0.3, -0.11, 0.12]}, "conductivity_mass_in_electron_masses": {"300 K": [null, null, 1.1, 1.3], "600 K": [1.2, 1.2, 1.2, 1.5], "900 K": [1.4, 1.4, 1.4, 1.7]}, "seebeck_mass_in_electron_masses": {"300 K": [2.1, 2.1, 2.0, 1.4], "600 K": [1.8, 1.8, 1.7, 1.4], "900 K": [1.6, 1.6, 1.6, 1.4]}, "highest_power_factor_over_relaxation_time_1e10_W_per_m_K2_s": {"300 K": null, "600 K": 19, "900 K": 25}, "doping_at_that_power_factor_per_cm3": {"300 K": null, "600 K": 3e+20, "900 K": 4e+20}, "seebeck_coefficient_at_that_power_factor_microvolt_per_K": {"300 K": null, "600 K": 171, "900 K": 179}, "gap_of_these_bands_eV": 1.29}, "structure": {"cell": {"a": 7.476, "b": 9.712, "c": 7.412, "beta": 115.18}, "sites": [["Ba", "4e", 0.0818, 0.0985, 0.2741], ["Al", "4e", 0.4373, 0.7131, 0.8788], ["Al", "4e", 0.4428, 0.0057, 0.769], ["P", "4e", 0.2388, 0.6797, 0.0613], ["P", "4e", 0.298, 0.1179, 0.9655]], "relaxed_in": "r²SCAN", "starting_structure": "a guess, made by putting other elements into another crystal's structure, and relaxing or resizing it with learned potentials"}, "ground_state": {"method": "r²SCAN", "program": "dft", "energy_above_hull_meV_per_atom": 19, "magnetic_order": "none"}, "notes_on_the_results": {"notes": ["The undoped crystal's own electrons and holes change the coefficient by 10 μV/K or more up to 10¹⁸ per cm³ at 900 K, and the second set's often at heavier doping and lower temperature too. Those values hang on the gap, and on giving electrons and holes the same relaxation time. r²SCAN usually makes a gap too narrow. HSE06 gives these bands a gap of 1.56 eV.", "The bands have a gap of 1.29 eV, against a gap of 1.30 eV without spin–orbit coupling.", "Within 0.3 eV of their top, the valence bands have maxima at Γ (one valley).", "The sums count the calculated bands' states within 1.2 eV of the band edges, with BoltzTraP2's limit on the Fermi function's argument (fd._FD_XMAX) set to 60. For the second set, our script finds the mean squared velocity at each energy in bins of 0.005 meV, on up to eight randomly shifted k-meshes.", "BoltzTraP2 interpolated the bands from 917 k-points that symmetry leaves distinct, and misses further points near the edges by about 2 meV. The crystal's lattice planes lie up to 9.7 Å apart, so each k-point near a band edge was put on a line of 12 across the zone, at right angles to those planes. As a check, the sums were repeated with lines of half as many, and with a Fourier series that is smoother from one line to the next, each time with other random shifts. That changes the given tables of Seebeck coefficients and conductivities by 5% or less, with a coefficient's size taken as at least 86 μV/K and at most 500. Any that it changes by over 5%, or doesn't give, is null, as is an axis's coefficient wherever its conductivity is. So is any mass or power factor that rests on one, or itself changes by over 10%, or whose best doping isn't settled.", "The undoped values hang on the gap, and the coefficient above all on the assumption that electrons and holes have the same relaxation time. At 600 K they hold only for a perfect crystal, since a real one's defects can outnumber so few carriers. At 300 K so few carriers cross the gap that they aren't given.", "The remaining notes are on the crystal's structure and ground state.", "Learned potentials relaxed some other structures of this formula and put them higher, and DFT didn't calculate them, so one may still be lower."]}, "run_times": {"this_property": ["r²SCAN+SOC single point with band energies, 3 runs (20 atoms, 3×3×3 k-mesh): from 20 s (bands at 32 k-points) to 3.3 min (bands at 197 k-points) on 16 vCPUs, summing to 6.0 min.", "r²SCAN+SOC single point with band energies, 2 runs (20 atoms, 3×3×3 k-mesh): 4.5 min (bands at 233 k-points) and 8.2 min (bands at 234 k-points) on 16 vCPUs (Intel Xeon).", "BoltzTraP2, band interpolation and Boltzmann transport, 3 runs (20 atoms, 13 bands): from 9 s to 12 s (both of those: 917 irreducible k-points) on 4 vCPUs (AMD EPYC), summing to 32 s.", "BoltzTraP2, band interpolation and search for valleys (20 atoms, 13 bands, 456 irreducible k-points): 3 s on 4 vCPUs (AMD EPYC).", "Together these used 5.0 vCPU-hours."]}}